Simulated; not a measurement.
{"formula": "Rb3Na(TeO3)2", "space_group": "P-3m1", "property": "effective masses", "method": {"name": "r²SCAN without spin–orbit coupling or phonons, as the bare bands' conductivity masses, averaged over each edge's carriers at 300 K", "program": "The DFT code and BoltzTraP2 26.3.1", "known_error": "We have no test on bands as narrow as its holes', whose masses depend strongly on the functional, and whose real carriers often hop as small polarons, while in our tests the electrons' masses of 12 semiconductors were 8% off HSE06's."}, "notes": ["A carrier's mass is the harmonic mean over directions.", "The distance to the next band is the least at one k-point, among the states within 0.1 eV of the edge.", "Coordinates of k are in the reciprocal axes of the conventional cell.", "The remaining notes are on the crystal's structure and ground state.", "The gap in r²SCAN is typically 20 to 30% too narrow, by our tests."], "caution": "Some of these results are doubtful; see the notes after them.", "values": {"electron_mass_mₑ": 1.1, "electron_masses_by_direction_mₑ": {"in the ab plane": 0.93, "along c": 1.7}, "electron_density_of_states_mass_mₑ": 1.7, "effective_density_of_conduction_states_at_300_K_per_cm3": 5.7e+19, "conduction_bottom_at": "K", "distance_to_the_next_conduction_band_eV": 0.91, "hole_mass_mₑ": 17, "hole_masses_by_direction_mₑ": {"in the ab plane": 19, "along c": 14}, "hole_density_of_states_mass_mₑ": 18, "effective_density_of_valence_states_at_300_K_per_cm3": 1.9e+21, "valence_top_at": "near k = (0, 0.03, 0.28)", "distance_to_the_next_valence_band_eV": 0.0}, "structure": {"cell": {"a": 6.237, "c": 7.412}, "sites": [["Rb", "1a", 0, 0, 0], ["Rb", "2d", "1/3", "2/3", 0.3591], ["Na", "1b", 0, 0, 0.5], ["Te", "2d", "1/3", "2/3", 0.8223], ["O", "6i", 0.1801, 0.8199, 0.7091]], "relaxed_in": "r²SCAN", "starting_structure": "a calculated one from the Alexandria database"}, "ground_state": {"method": "r²SCAN", "program": "dft", "energy_above_hull_meV_per_atom": 18, "magnetic_order": "none"}, "notes_on_the_results": {"notes": ["HSE06 puts the valence top at Γ, so the holes' masses may differ from these."]}, "run_times": {"this_property": ["r²SCAN single point with band energies, 2 runs (12 atoms, 36 k-points): 5 s (bands at 1 k-point) and 10 s (bands at 38 k-points) on 4 vCPUs (Intel Xeon).", "r²SCAN single point with band energies, 4 runs (12 atoms, 36 k-points): from 13 s (bands at 188 k-points) to 17 s (bands at 229 k-points) on 16 vCPUs, summing to 60 s.", "BoltzTraP2, band interpolation and Boltzmann transport (12 atoms, 8 bands, 415 irreducible k-points): 8 s on 4 vCPUs (AMD EPYC).", "Together these used 18 vCPU-minutes."]}}